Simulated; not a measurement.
{"material": "amorphous SiO₂/largely crystalline HfO₂ with an oxide layer of 75% P and 25% Zr", "family": "dipole layers between amorphous silica and largely crystalline hafnia", "design": {"dopant": "Zr", "codopant": "P", "share": 75}, "added_cations_1e14_per_cm2": {"P": 5.44, "Zr": 1.81}, "method": "Learned potentials made this structure. NEP89 quenched the two films, and PET-MAD relaxed them, and then, with every mass set to 25 u, melted the middle of the stack at 5000 K, held it at 3200 K for 4.5 ps, cooled it to 1400 K in 9 ps and then to 100 K, and relaxed it. r²SCAN at 500 eV (PAW, Γ point, dipole correction) then relaxed it for up to 12 steps, towards 0.12 eV/Å. Atoms tagged 0 stayed where the potentials put them, and those tagged 2 moved as one body. The undoped stacks' and crystalline oxides' values were calculated beforehand in the DFT code, with the same PAW files. A threshold shift is the vacuum step of a blank, which is the same stack with a layer of HfO₂, less this stack's. In trials with P alone, no chain of bonds joined the silica to the hafnia in 3 of 16 cells. The shift of such a cell is that of two separate faces with the oxide between them, and not of a bonded gate stack.", "check_against_measurements": "This method missed its check: for six elements, differences between mean shifts were 0.32 V off, where 0.25 was allowed and predicting no change gives 0.44. That supports a large change's direction, and not its size. The other quantities are unchecked. No measured shift was compared for P. No measured shift was compared for Zr.", "limits": "There is no silicon channel, gate metal or fixed charge, and the layer was put at the interface by hand. The potentials have no explicit long-range electrostatics. PET-MAD's energies favour large dipoles more than r²SCAN's do, so it probably exaggerates differences between layers. The slab's free faces can set its gap. The melt's height is fixed by an assumed volume for each oxide, which the added thickness mostly repeats.", "note": "This is one small glass. Its step scatters from glass to glass by 0.6 to 1.2 V, depending on the layer, so only the mean of many is a prediction. A state's shares are as the DFT code divides it among the atoms, and another division would give other shares.", "zero_of_the_shifts": "The blank only adds HfO₂ to HfO₂, which should shift nothing, yet its vacuum step lies 0.26 ± 0.05 V from that of the stack with no layer, for an unknown cause. So the zero of these shifts is unsure by about that much, and those from the blank were mostly more negative than the measured ones.", "threshold_shift_of_all_cells_V": {"mean": -0.471, "standard_error": 0.108, "cells": 128, "mean_from_the_stack_with_no_layer": -0.206}, "r2SCAN": {"vacuum_step_hafnia_less_silica_eV": -0.529, "slab_gap_eV": 4.06, "highest_filled_state_shares": {"Si": 0.0, "O": 0.96, "Hf": 0.04, "P": 0.0, "Zr": 0.0}, "lowest_empty_state_shares": {"Si": 0.0, "O": 0.41, "Hf": 0.5, "P": 0.0, "Zr": 0.08}, "threshold_shift_V": -0.737, "largest_force_left_eV_per_angstrom": 0.056, "dopants": {"P": {"effective_coordination_number": 3.94, "oxygen_bond_angstrom": 1.533, "share_of_its_oxygens_on_Si": 0.35, "share_of_its_oxygens_on_Hf": 0.48}, "Zr": {"effective_coordination_number": 5.59, "oxygen_bond_angstrom": 2.113, "share_of_its_oxygens_on_Si": 0.0, "share_of_its_oxygens_on_Hf": 0.73}}, "Si_O_Si_bridges": 44, "oxygens_on_one_Si": 9, "O_O_bonds": 0}, "structure_from_the_learned_potentials": {"cell_angstrom": [10.5, 10.5, 30.0], "elements": "Si O Si O O O O O O Si O O Si O O O Si O O O Si O O O Si O O O O O Si O Si Si Si Si Si Si O O O O O Si Si O O O Si O O Si O Si Si O O Si O Si O O O O Si O O O O O Si O O O O Hf O O O O Hf O O Hf O Hf Hf O O O O O Hf O Hf O Hf O Hf Hf Hf O Hf O Hf O Hf O Hf O O Hf O O Hf O Hf O O O O O O Hf Hf Hf Hf O O O O Hf O O O O O O O O O Hf O O O O P O O P P O O Zr O O O Zr O O O O P O O O O O P P O", "tags": "110101100111101110000000111110101111000111001001001010011001101110010001122221121222121211112112111212122211222112112211121112211222222211112212111111111111111111111111111", "positions_angstrom": [[0.598, 5.957, 12.915], [8.935, 3.172, 12.514], [9.562, 9.841, 6.434], [0.161, 9.457, 11.715], [8.583, 8.67, 5.826], [1.573, 5.179, 11.91], [2.992, 1.65, 12.903], [3.155, 3.699, 7.989], [9.185, 4.072, 5.729], [4.974, 2.83, 11.21], [2.127, 8.263, 10.285], [2.101, 0.106, 10.006], [7.477, 8.346, 9.638], [2.905, 9.26, 7.722], [4.479, 9.333, 9.623], [5.554, 3.249, 9.736], [2.924, 9.341, 9.298], [1.441, 1.63, 7.424], [7.373, 2.01, 5.908], [2.531, 6.176, 7.439], [7.741, 3.559, 6.36], [5.068, 5.57, 7.718], [2.299, 7.861, 5.498], [6.284, 1.317, 8.18], [2.179, 2.222, 14.103], [1.536, 3.37, 9.822], [8.976, 8.077, 10.165], [3.684, 3.726, 11.526], [9.2, 0.041, 14.562], [8.574, 0.166, 7.451], [7.963, 10.107, 13.546], [7.752, 3.458, 8.016], [5.609, 9.136, 10.742], [6.86, 2.564, 9.054], [4.0, 0.326, 12.526], [7.644, 2.321, 11.915], [7.122, 0.737, 6.924], [2.515, 6.272, 5.821], [0.587, 4.054, 7.444], [1.958, 1.286, 15.358], [5.126, 9.528, 12.2], [3.203, 5.523, 9.818], [2.121, 0.061, 5.52], [1.067, 1.28, 5.856], [9.523, 8.312, 11.658], [4.037, 5.784, 5.344], [10.129, 0.573, 5.521], [2.679, 9.797, 12.464], [3.575, 5.255, 8.273], [0.416, 9.106, 6.946], [4.701, 1.24, 11.294], [7.108, 8.424, 6.525], [10.063, 6.872, 12.127], [5.492, 5.781, 6.158], [1.964, 9.177, 6.395], [6.978, 9.844, 10.109], [7.67, 0.904, 12.679], [1.657, 3.068, 8.161], [7.347, 8.009, 8.084], [2.448, 4.415, 10.742], [6.288, 7.622, 10.532], [6.373, 9.893, 6.365], [4.662, 0.459, 14.093], [6.26, 3.101, 12.224], [1.692, 9.561, 11.232], [0.985, 2.749, 5.146], [1.237, 5.369, 5.273], [7.842, 2.196, 10.32], [6.233, 7.219, 5.892], [6.572, 4.59, 5.832], [0.334, 4.105, 5.844], [8.376, 8.821, 12.694], [1.238, 6.974, 14.069], [2.384, 7.93, 23.033], [0.621, 2.996, 24.848], [4.133, 6.816, 23.32], [5.878, 5.41, 22.834], [2.168, 5.028, 19.466], [7.086, 2.116, 16.784], [7.637, 0.19, 24.785], [5.85, 2.303, 20.526], [4.129, 3.0, 24.846], [0.627, 0.187, 24.791], [4.126, 1.565, 23.322], [0.711, 2.605, 13.37], [0.633, 6.813, 23.326], [9.542, 7.318, 19.86], [7.624, 2.999, 24.844], [2.252, 2.104, 19.395], [2.132, 8.084, 16.137], [0.635, 0.985, 21.132], [5.982, 8.551, 17.788], [9.375, 4.149, 24.421], [7.278, 3.867, 20.982], [2.421, 7.09, 20.141], [2.371, 0.153, 22.836], [9.258, 0.553, 20.569], [9.708, 5.193, 19.294], [9.169, 4.503, 21.057], [2.374, 4.148, 24.421], [2.469, 0.366, 20.594], [5.876, 2.681, 23.026], [3.775, 8.788, 17.247], [4.125, 5.44, 24.788], [0.622, 1.563, 23.319], [4.139, 8.248, 24.848], [6.901, 0.368, 17.711], [0.542, 6.83, 21.219], [5.878, 4.15, 24.415], [7.632, 8.249, 24.846], [5.883, 7.933, 23.025], [9.105, 2.564, 17.05], [0.521, 3.141, 17.494], [9.376, 5.409, 22.84], [1.915, 1.526, 17.358], [5.848, 0.781, 19.233], [9.386, 9.401, 24.417], [9.386, 7.931, 23.033], [2.401, 8.997, 20.454], [2.795, 10.351, 18.064], [9.18, 9.226, 20.13], [0.637, 8.246, 24.854], [8.753, 1.294, 18.681], [2.388, 3.578, 20.78], [0.794, 5.263, 17.96], [7.628, 1.565, 23.315], [5.885, 9.398, 24.416], [7.931, 6.424, 21.051], [4.045, 1.447, 21.229], [5.88, 0.156, 22.834], [7.624, 5.442, 24.793], [7.632, 6.816, 23.32], [4.129, 0.19, 24.79], [2.374, 2.677, 23.036], [9.381, 0.156, 22.83], [2.369, 5.405, 22.838], [3.5, 7.386, 18.465], [2.784, 3.666, 14.665], [4.201, 6.644, 21.142], [5.829, 3.63, 18.941], [0.627, 5.438, 24.798], [2.384, 9.398, 24.422], [7.601, 1.396, 21.237], [9.375, 2.683, 23.028], [5.291, 0.072, 16.422], [4.433, 3.925, 21.011], [6.794, 7.222, 17.77], [10.231, 4.848, 13.774], [8.404, 9.66, 16.754], [9.637, 9.943, 15.944], [0.928, 7.441, 15.54], [0.458, 3.636, 21.219], [10.499, 0.441, 16.689], [6.421, 4.382, 17.245], [4.523, 8.644, 15.222], [0.225, 6.309, 16.231], [0.746, 7.175, 18.702], [5.799, 5.402, 20.656], [8.399, 4.324, 17.252], [9.309, 2.849, 14.984], [6.127, 6.148, 18.727], [6.756, 9.681, 14.552], [3.405, 4.029, 16.072], [8.203, 7.461, 18.268], [10.335, 8.621, 15.435], [3.429, 2.772, 16.959], [2.525, 5.089, 16.691], [4.855, 4.442, 15.872], [9.906, 3.336, 13.704], [5.289, 9.925, 15.014], [6.71, 6.441, 16.467]]}, "structure_after_r2SCAN": {"cell_angstrom": [10.5, 10.5, 30.0], "elements": "Si O Si O O O O O O Si O O Si O O O Si O O O Si O O O Si O O O O O Si O Si Si Si Si Si Si O O O O O Si Si O O O Si O O Si O Si Si O O Si O Si O O O O Si O O O O O Si O O O O Hf O O O O Hf O O Hf O Hf Hf O O O O O Hf O Hf O Hf O Hf Hf Hf O Hf O Hf O Hf O Hf O O Hf O O Hf O Hf O O O O O O Hf Hf Hf Hf O O O O Hf O O O O O O O O O Hf O O O O P O O P P O O Zr O O O Zr O O O O P O O O O O P P O", "tags": "110101100111101110000000111110101111000111001001001010011001101110010001122221121222121211112112111212122211222112112211121112211222222211112212111111111111111111111111111", "positions_angstrom": [[0.607, 5.757, 12.943], [8.976, 2.951, 12.546], [9.562, 9.841, 6.434], [0.179, 9.254, 11.698], [8.583, 8.67, 5.826], [1.6, 5.036, 11.925], [3.028, 1.493, 12.951], [3.155, 3.699, 7.989], [9.185, 4.072, 5.729], [5.004, 2.705, 11.245], [2.185, 8.171, 10.242], [2.09, 0.02, 10.04], [7.488, 8.239, 9.654], [2.905, 9.26, 7.722], [4.508, 9.315, 9.596], [5.582, 3.181, 9.783], [2.947, 9.304, 9.298], [1.441, 1.63, 7.424], [7.373, 2.01, 5.908], [2.531, 6.176, 7.439], [7.741, 3.559, 6.36], [5.068, 5.57, 7.718], [2.299, 7.861, 5.498], [6.284, 1.317, 8.18], [2.195, 1.988, 14.176], [1.549, 3.315, 9.814], [8.969, 7.881, 10.176], [3.703, 3.597, 11.529], [9.209, -0.211, 14.58], [8.574, 0.166, 7.451], [7.967, 9.91, 13.549], [7.752, 3.458, 8.016], [5.616, 9.041, 10.724], [6.889, 2.538, 9.073], [4.016, 0.173, 12.555], [7.668, 2.147, 11.93], [7.122, 0.737, 6.924], [2.515, 6.272, 5.821], [0.587, 4.054, 7.444], [1.986, 1.023, 15.411], [5.129, 9.383, 12.189], [3.227, 5.455, 9.835], [2.121, 0.061, 5.52], [1.067, 1.28, 5.856], [9.535, 8.116, 11.668], [4.037, 5.784, 5.344], [10.129, 0.573, 5.521], [2.686, 9.651, 12.463], [3.575, 5.255, 8.273], [0.416, 9.106, 6.946], [4.722, 1.115, 11.33], [7.108, 8.424, 6.525], [10.071, 6.687, 12.169], [5.492, 5.781, 6.158], [1.964, 9.177, 6.395], [7.018, 9.737, 10.149], [7.698, 0.715, 12.676], [1.657, 3.068, 8.161], [7.347, 8.009, 8.084], [2.489, 4.32, 10.749], [6.258, 7.521, 10.48], [6.373, 9.893, 6.365], [4.642, 0.218, 14.142], [6.293, 2.936, 12.263], [1.708, 9.42, 11.23], [0.985, 2.749, 5.146], [1.237, 5.369, 5.273], [7.87, 2.106, 10.322], [6.233, 7.219, 5.892], [6.572, 4.59, 5.832], [0.334, 4.105, 5.844], [8.377, 8.632, 12.679], [1.282, 6.712, 14.11], [2.403, 7.372, 23.082], [0.64, 2.438, 24.897], [4.152, 6.258, 23.368], [5.897, 4.851, 22.882], [2.164, 4.641, 19.503], [7.14, 1.755, 16.805], [7.656, -0.369, 24.833], [5.86, 1.837, 20.596], [4.148, 2.442, 24.895], [0.646, -0.371, 24.839], [4.145, 1.007, 23.37], [0.734, 2.385, 13.435], [0.652, 6.255, 23.375], [9.566, 6.888, 19.962], [7.643, 2.441, 24.892], [2.271, 1.712, 19.492], [2.143, 7.786, 16.196], [0.647, 0.531, 21.201], [6.016, 8.194, 17.817], [9.394, 3.591, 24.47], [7.299, 3.362, 21.059], [2.455, 6.692, 20.193], [2.39, -0.406, 22.885], [9.278, 0.12, 20.618], [9.731, 4.798, 19.352], [9.166, 4.028, 21.078], [2.394, 3.59, 24.47], [2.486, -0.052, 20.653], [5.895, 2.122, 23.075], [3.808, 8.44, 17.28], [4.144, 4.882, 24.836], [0.642, 1.004, 23.368], [4.158, 7.69, 24.896], [6.946, 0.01, 17.738], [0.584, 6.352, 21.275], [5.897, 3.592, 24.464], [7.651, 7.691, 24.894], [5.902, 7.374, 23.073], [9.139, 2.205, 17.096], [0.546, 2.786, 17.56], [9.395, 4.851, 22.889], [1.96, 1.205, 17.43], [5.846, 0.42, 19.21], [9.405, 8.843, 24.466], [9.405, 7.372, 23.081], [2.309, 8.592, 20.443], [2.837, 9.998, 18.08], [9.21, 8.802, 20.199], [0.656, 7.687, 24.902], [8.773, 0.901, 18.723], [2.376, 3.232, 20.856], [0.786, 4.921, 18.002], [7.647, 1.007, 23.364], [5.904, 8.84, 24.465], [7.945, 5.93, 21.112], [4.131, 0.882, 21.288], [5.899, -0.402, 22.882], [7.643, 4.883, 24.842], [7.651, 6.258, 23.369], [4.148, -0.369, 24.838], [2.393, 2.119, 23.085], [9.4, -0.403, 22.878], [2.388, 4.846, 22.886], [3.526, 7.063, 18.52], [2.809, 3.414, 14.754], [4.205, 6.138, 21.18], [5.874, 3.295, 19.034], [0.646, 4.88, 24.847], [2.403, 8.84, 24.47], [7.588, 0.87, 21.281], [9.394, 2.125, 23.076], [5.315, -0.234, 16.451], [4.445, 3.418, 21.07], [6.828, 6.866, 17.849], [10.248, 4.634, 13.784], [8.427, 9.297, 16.733], [9.652, 9.642, 15.94], [0.944, 7.156, 15.58], [0.443, 3.165, 21.248], [10.51, 0.13, 16.702], [6.463, 4.046, 17.324], [4.551, 8.362, 15.207], [0.231, 6.029, 16.263], [0.744, 6.795, 18.768], [5.825, 4.914, 20.69], [8.438, 3.958, 17.356], [9.323, 2.652, 15.03], [6.142, 5.802, 18.8], [6.752, 9.47, 14.529], [3.424, 3.75, 16.165], [8.223, 7.106, 18.368], [10.38, 8.35, 15.408], [3.436, 2.491, 17.05], [2.538, 4.809, 16.771], [4.875, 4.154, 15.972], [9.929, 3.119, 13.749], [5.286, 9.662, 15.031], [6.772, 6.079, 16.548]]}, "run_times": ["melt and quench of 2 cells with the learned potential PET-MAD, 64 runs (171 atoms): 2,041 to 5,690 s each on 4 vCPUs (AMD EPYC, Intel Xeon).", "r²SCAN relaxation, 128 runs (171 atoms): 149 to 889 s each on 16 vCPUs (AMD EPYC, Intel Xeon).", "HSE06 single point, 4 runs (171 atoms): 454 to 640 s each on 16 vCPUs (AMD EPYC, Intel Xeon)."]}